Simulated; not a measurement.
{"formula": "Tl2CuCl2F2", "space_group": "Cmce", "property": "magnetic ground state among collinear orders", "method": {"name": "r²SCAN+U+rVV10 (U = 3 eV on Cu)", "program": "dft", "known_error": "It can choose the wrong order, or give one to a crystal that really has none, and on three antiferromagnets of divalent Cu in our tests, r²SCAN with a U made the strongest coupling 1.3 to 1.9 times the measured one. Its competing phases and elements may have used any of our builds. Put on one zero, their energies agreed within 0.13 meV per atom in nine of ten, but about one magnetic run in fifty ended in another state."}, "notes": ["The moments are spins alone, and a site's is that within a sphere whose radius is about 0.4 of its atom's shortest bond.", "The values with spin–orbit coupling rest on a further run, with no atom moved and the spins started along c. All the others leave it out.", "In our tests on five chlorides and bromides, the gap in r²SCAN with a U was up to 1.5 eV too narrow. We have tested no fluoride, whose gap may be several eV too narrow.", "Where Cu is beyond divalent, the gap and the moments can be false: r²SCAN with a U gave both to LaCuO₃, whose films are paramagnetic metals (Wang et al., arXiv:2504.07369, 2025)."], "caution": "Some of these results are doubtful; see the notes after them.", "values": {"magnetic_order": "antiferromagnetic", "kind_of_order_is_decided_in_this_method": true, "net_moment_μB_per_formula_unit": 0.0, "site_moments_μB": {"Cu": [0.7, -0.7], "Cl": [0.06, -0.06], "F": [0.06, -0.06]}, "with_spin_orbit": {"sizes_of_spin_moments_μB": {"Cu": 0.7}}, "without_it_on_the_same_k_points": {"sizes_of_spin_moments_μB": {"Cu": 0.7}}, "list_of_orders": [{"order": "the ground state's order (spins opposed in none of the Cu–Cu pairs at 4.47 Å, none at 6.32 Å and all at 8.04 Å)", "energy_meV_per_magnetic_atom": -1.2}, {"order": "parallel spins", "energy_meV_per_magnetic_atom": 0}, {"order": "spins opposed in half of the Cu–Cu pairs at 4.47 Å, half at 6.32 Å and all at 8.04 Å", "energy_meV_per_magnetic_atom": 1.1}, {"order": "spins opposed in half of the Cu–Cu pairs at 4.47 Å, half at 6.32 Å and half at 8.04 Å", "energy_meV_per_magnetic_atom": 1.3}, {"order": "spins opposed in all of the Cu–Cu pairs at 4.47 Å, none at 6.32 Å and all at 8.04 Å", "energy_meV_per_magnetic_atom": 3.6}]}, "structure": {"cell": {"a": 14.795, "b": 6.323, "c": 6.323}, "sites": [["Tl", "8d", 0.3753, 0, 0], ["Cu", "4a", 0, 0, 0], ["Cl", "8d", 0.1566, 0, 0], ["F", "8f", 0, 0.212, 0.212]], "relaxed_in": "r²SCAN+U+rVV10 (U = 3 eV on Cu)", "starting_structure": "a calculated one, made by putting other elements into a structure from the Materials Project or the Crystallography Open Database and relaxing it with the learned potential PET-OMat"}, "ground_state": {"method": "r²SCAN+U+rVV10", "program": "dft", "energy_above_hull_meV_per_atom": 5}, "notes_on_the_results": {"notes": ["By their coarse meshes of k-points, the list's energies can be several meV off.", "Spins are parallel out to 6.32 Å, and opposed in all of the Cu–Cu pairs at 8.04 Å and in none at 8.94 Å. The spins form alternating (100) layers, 7.4 Å apart.", "This is the lowest state found from nine collinear starts. The list's distances and energies, per Cu, are from rougher runs with fewer k-points, on the structure relaxed from parallel spins. With the full k-points, and relaxed only where that promised a gain, this state lies 1.1 meV per Cu below parallel spins. Relaxing this order promised next to no gain, so its structure is the one to which the parallel start relaxed. The list leaves out further states, from +1.4 up.", "The electrons with a U may settle in several states, and this is the lowest that a search found in this cell."]}}